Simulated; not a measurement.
{"formula": "Sc4PTe3", "space_group": "Cmmm", "property": "plasma frequency and Fermi velocity", "method": {"name": "r²SCAN", "program": "The DFT code and BoltzTraP2 26.3.1", "known_error": "In our tests on 28 metals, its plasma frequencies missed the measured ones by 13% in the median and were mostly too high, most of all in the magnets Fe and FeSn, at 1.7 and 2.6 times the measured."}, "notes": ["BoltzTraP2 interpolated the bands from 1233 irreducible k-points. The sums over the Fermi surface are at 300 K, without spin–orbit coupling. The plasma frequency is Drude's, unscreened. All electrons are taken to have one mean free path λ, which isn't calculated. Correlations that make electrons heavier are left out."], "values": {"plasma_frequency_eV": 2.65, "rms_fermi_velocity_1e5_m_per_s": 3.63, "resistivity_times_mean_free_path_1e-16_ohm_m2": 26.7, "lowest_plasma_frequency_eV": 2.07, "highest_plasma_frequency_eV": 3.19, "resistivity_times_mean_free_path_along_best_axis_1e-16_ohm_m2": 19.5, "resistivity_times_mean_free_path_along_worst_axis_1e-16_ohm_m2": 42.9}, "structure": {"cell": {"a": 8.243, "b": 11.539, "c": 4.006}, "sites": [["Sc", "4g", 0.289, 0, 0], ["Sc", "4j", 0, 0.2767, 0.5], ["P", "2c", 0.5, 0, 0.5], ["Te", "2d", 0, 0, 0.5], ["Te", "4e", 0.25, 0.25, 0]], "relaxed_in": "r²SCAN", "starting_structure": "a calculated one from the Alexandria database"}, "ground_state": {"method": "r²SCAN", "program": "dft", "energy_above_hull_meV_per_atom": 44, "magnetic_order": "none"}, "notes_on_the_results": {"notes": ["The plasma frequency is 3.19 eV along c, 2.55 along b and 2.07 along a, with a root mean square of 2.65. On their own k-mesh, these sums have 0.48 states per eV and atom at the Fermi level.", "The resistivity times λ is 19.5 × 10⁻¹⁶ Ω m² along c, 26.5 along b and 42.9 along a, with a harmonic mean of 26.7."]}, "run_times": {"this_property": ["r²SCAN single point with band energies (8 atoms, 240 k-points, bands at 74 k-points): 12 s on 4 vCPUs (AMD EPYC).", "r²SCAN single point with band energies, 6 runs (8 atoms, 240 k-points): from 8 s (bands at 185 k-points) to 22 s (bands at 1,233 k-points) on 16 vCPUs (AMD EPYC), summing to 91 s.", "BoltzTraP2, band interpolation and Boltzmann transport, 4 runs (8 atoms, 5 bands): from 3 s (74 irreducible k-points) to 10 s (1,233 irreducible k-points) on 4 vCPUs (AMD EPYC), summing to 20 s.", "Together these used 26 vCPU-minutes."]}}